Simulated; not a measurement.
{"formula": "ZnF2", "space_group": "P4_2/mnm", "property": "point defect", "of": {"defect": "Cu on Zn's site"}, "method": {"name": "r²SCAN supercell at one k-point, searched from several starting structures in PBEsol, corrected for its size, and set against HSE06's band edges", "program": "VASP 6.6.1, with our DFT code for the band edges and the permittivity, and pydefect 0.10.1 for the correction", "known_error": "Twenty-nine levels of Ti to Cu, nearly all in tetrahedral semiconductors, were 0.2 eV from measured ones on average, but both in gaps of over 3.5 eV were 0.8 too high; formation energies were 0.5 eV off for Schottky and Frenkel pairs, nearly all in halides, and a like calculation of neutral oxygen vacancies was 0.8 eV off."}, "notes": ["Charges from +1 to −3 were calculated, in a supercell of 78 atoms whose images lie 9.9 Å apart. There, at one mean-value k-point, away from Γ, VASP relaxed 17 defect structures with PBEsol, and then, with r²SCAN, the best at each charge that the defect held. A relaxation stops, often at its first step in the second functional, once it is predicted to gain under 4 meV more in the first or 8 meV in the second, and that gain is counted. One that runs out of steps may have up to 50 meV left. The size correction (after Kumagai and Oba) uses a static permittivity of 6.4 to 8.1 by axis.", "Each charge's spin was chosen at a k-point that splits degenerate levels, and in PBEsol unless another came close there, so a higher one may be the true one. Only the nearest neighbours are listed, so longer bonds may be left out.", "The remaining notes are on the crystal's structure and ground state.", "The gap of a halide in r²SCAN is typically 25 to 35% too narrow, by our tests."], "caution": "Some of these results are doubtful; see the notes after them.", "values": {"stable_charges": null, "transition_levels": null, "formation_energy_with_fermi_level_at_valence_band_top_eV": null, "formation_energy_with_fermi_level_in_mid_gap_eV": null}, "structure": {"cell": {"a": 4.703, "c": 3.127}, "sites": [["Zn", "2a", 0, 0, 0], ["F", "4f", 0.3032, 0.3032, 0]], "relaxed_in": "r²SCAN", "starting_structure": "a measured one from the Crystallography Open Database"}, "ground_state": {"method": "r²SCAN", "program": "our DFT code", "energy_above_hull_meV_per_atom": 0, "magnetic_order": "none"}, "notes_on_the_results": {"notes": ["The band edges are HSE06's, by our DFT code, 6.2 eV apart. Aligned by the mean electrostatic potential, HSE06's valence-band top lies 1.40 eV below r²SCAN's, and its conduction-band bottom 0.54 eV above r²SCAN's, whose gap is 4.22 eV with the supercell's settings. Unless it is said below, a deep level stays put while those edges move, so its depth changes by that edge's shift.", "The defect's levels aren't settled, since at a charge of +1 and −1 a run didn't finish or didn't settle.", "The study goes on without counting those runs of the defect, so none of the numbers below is settled. As the Fermi level rises through the gap, the defect's charge goes from +1 to 0, then −1. (+1/0) lies 2.02 eV above the valence-band top and 4.14 eV below the conduction-band bottom. (0/−1) lies 5.22 eV above the valence-band top and 0.93 eV below the conduction-band bottom.", "At a charge of −1, it has 6 F at 2.05 to 2.22 Å, where Zn had 6 F at 2.03 Å. At a charge of 0, with one unpaired electron and 81% of the atoms' spin on one Cu, it has 6 F at 1.91 to 2.11 Å, where Zn had 6 F at 2.03 Å. At a charge of +1, with two unpaired electrons and 57% of the atoms' spin on one Cu, it has 6 F at 1.92 Å, where Zn had 6 F at 2.03 Å.", "Formation energy, not settled: 0.16 eV with the Fermi level in mid-gap (−1.85 eV at the valence-band top and −0.77 eV at the conduction-band bottom), under the conditions of growth that favour the defect most, with chemical potentials, counted from the elements at 0 K, of −3.19 eV for Cu and −5.47 eV for Zn, in equilibrium with solid CuF₂ from the Materials Project. Where the energy is below zero, the defect would form until it had moved the Fermi level.", "At a charge of +1 the defect can capture an electron from the conduction-band bottom, which frees 4.14 eV. Its luminescence isn't settled, since its levels aren't, so these numbers are only for information. The atoms then move, by 2.0 amu^½ Å in mass-weighted distance, and give 1.39 eV to phonons, so the emission peaks at 2.75 eV. Of that relaxation, 0.54 eV is the correction for the cell's size, mostly for the ions' polarisation beyond it. The motion and its forces are only those within the cell. By the forces that set off that motion, the phonons' mean energy is 58 meV, and so the Huang–Rhys factor is 24. That makes the band 0.67 eV wide at half its height in the cold, and 0.74 eV at 300 K. The two states' parabolas cross 1.4 eV up, which is the classical barrier to capture without light. Any error in HSE06's gap passes into these energies.", "At a charge of +1 and −1 at least one starting structure didn't settle, or rearranged the whole cell, and is left out. Where Cu has a partly filled d or f shell, its levels are less sure, since r²SCAN misplaces such a shell."]}, "run_times": {"this_property": ["Our DFT code, r²SCAN single point (6 atoms, 128 k-points): 5 s on 4 vCPUs (AMD EPYC).", "Our DFT code, HSE06 single point with band energies (6 atoms, 64 k-points, bands at 2 k-points): 11 s on 16 vCPUs (AMD EPYC).", "Our DFT code, r²SCAN single point with band energies (6 atoms, 250 k-points, bands at 4 k-points): 6 s on 4 vCPUs (AMD EPYC).", "Our DFT code, r²SCAN DFPT Γ-point phonons, permittivity and Born charges with their ground state (6 atoms, 128 k-points, further k-points of its own for the field's response): 23 s on 4 vCPUs (AMD EPYC).", "pydefect, finite-size charge corrections, 15 runs: 1 to 3 s each on 4 vCPUs (AMD EPYC), summing to 31 s.", "Its runs, timed or not, include those on the perfect crystal, and any on an element, but not those behind its hull of competing phases."]}}